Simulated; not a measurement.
{"formula": "Mg2VNi3Sb3", "space_group": "Cc", "property": "band gap", "method": {"name": "HSE06, without phonons or spin–orbit coupling, but for the values that name the coupling", "program": "dft", "known_error": "In our tests on eight compounds of Cr, Fe, Co or Ni without moments, HSE06's gap was always wider than the measured one, by 0.5 to 2.3 eV, about as much as it lay above plain r²SCAN's."}, "notes": ["The change that spin–orbit coupling makes to the gap is from HSE06 made self-consistent with it.", "Coordinates of k are in the reciprocal axes of the conventional cell."], "structure": {"cell": {"a": 7.28, "b": 12.596, "c": 7.276, "beta": 109.42}, "sites": [["Mg", "4a", 0, 0.0834, 0], ["Mg", "4a", 0.0065, 0.2497, 0.5001], ["V", "4a", 0.0076, 0.4165, 0.0053], ["Ni", "4a", 0.3564, 0.4161, 0.1193], ["Ni", "4a", 0.3884, 0.2377, 0.6196], ["Ni", "4a", 0.3913, 0.0743, 0.1388], ["Sb", "4a", 0.2506, 0.0823, 0.7566], ["Sb", "4a", 0.2551, 0.4137, 0.7485], ["Sb", "4a", 0.2571, 0.2462, 0.2502]], "relaxed_in": "r²SCAN", "starting_structure": "a calculated one from the Open Quantum Materials Database"}, "values": {"band_gap_eV": 0.58, "gap_type": "direct", "valence_top_at": "zone-boundary point k = (0, 1, 0)", "conduction_bottom_at": "zone-boundary point k = (0, 1, 0)", "least_direct_gap_eV": 0.58, "band_gap_with_spin_orbit_eV": 0.58, "least_direct_gap_with_spin_orbit_eV": 0.58}, "ground_state": {"method": "r²SCAN", "program": "dft", "energy_above_hull_meV_per_atom": 0, "band_gap_eV": 0.43, "band_gap_with_spin_orbit_eV": 0.43, "magnetic_order": "none"}, "run_times": {"this_property": ["HSE06 single point with band energies, 2 runs (18 atoms): 49 s (18 k-points, bands at 1 k-point) and 2.9 min (60 k-points, bands at 5 k-points) on 16 vCPUs (AMD EPYC).", "HSE06+SOC single point with band energies (18 atoms, 18 k-points, bands at 1 k-point): 5.1 min on 32 vCPUs (AMD EPYC).", "Together these used 3.7 vCPU-hours."]}}